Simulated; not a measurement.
{"formula": "SrZnSn2", "space_group": "P2_1/m", "property": "Bader charges", "method": {"name": "r²SCAN, with Bader's analysis of the density", "program": "our DFT code", "known_error": "In our tests on over 100 crystals, our DFT code's and VASP's mean charges of an element differed by 0.01 e in the median, and by about 0.3 e at most, in perchlorates, where our DFT code's match a calculation with all the electrons."}, "notes": ["Sites are numbered by element in the order of the structure's list, and are given only where an element's atoms differ by 0.05 e or more.", "A Bader charge is not an oxidation state: in a salt it's usually smaller, and in an alloy it also counts how the atoms share the space.", "Our own script averages the atoms' charges, and gives any maximum of the density on a bond between two like atoms of a non-metal or metalloid to those atoms.", "Electrons between the atoms, as in an electride, count as an atom's unless the density has a maximum there.", "The values leave out spin–orbit coupling."], "structure": {"cell": {"a": 4.98, "b": 4.545, "c": 9.962, "beta": 104.06}, "sites": [["Sr", "2e", 0.1331, 0.25, 0.212], ["Zn", "2e", 0.3426, 0.25, 0.6549], ["Sn", "2e", 0.3732, 0.25, 0.922], ["Sn", "2e", 0.7615, 0.25, 0.5046]], "relaxed_in": "r²SCAN", "starting_structure": "a calculated one from the Alexandria database"}, "values": {"mean_charges_e": {"Sr": 1.39, "Zn": -0.19, "Sn": -0.6}, "charges_of_unlike_sites_e": {"Sn1": -0.76, "Sn2": -0.45}, "mean_basin_volumes_Å3": {"Sr": 21.2, "Zn": 20.2, "Sn": 34.0}}, "ground_state": {"method": "r²SCAN", "program": "our DFT code", "energy_above_hull_meV_per_atom": 14, "magnetic_order": "none"}, "run_times": {"this_property": ["Our DFT code, r²SCAN single point with Bader charges (8 atoms, 384 k-points): 13 s on 16 vCPUs (AMD EPYC)."]}}